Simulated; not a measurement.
{"formula": "CaGeO3", "space_group": "P-1", "property": "orbital make-up of the electronic states", "method": {"name": "r²SCAN, with Löwdin's projections of the states", "program": "our DFT code", "known_error": "In our tests on 61 crystals, our DFT code and VASP agreed within 0.05 eV on a centre and 1 point on a share nine times in ten, but another choice of orbitals often changes a share by 10 to 60% of itself, and typically moves a centre by 0.1 eV, or by 0.3 for an early metal's d and 0.7 for a metal's p."}, "notes": ["Our DFT code projects the states on free atoms' orbitals, made orthogonal by Löwdin's method, and our own script averages over energy, so counts and shares are approximate.", "A shell's centre is the mean energy of the middle 80% of its filled states, over all its element's atoms, and its marks are the means around their 10% and 90% points. Its count includes its share of the bonds, so a formally empty shell has one too.", "What a shell has below the lowest energy that is counted, as in the 2s bands of N, O and F, is left out, so its count can be short.", "Energies are from the valence-band top, and states are counted down to −12 eV, or −17 for Ge 4s. A shell may have gaps between its marks, so its centre is a mean and needn't be a level. Weight in a distant band can pull a mark far out, and the centre too.", "The shares of the highest filled and the lowest empty state are means over any states that are degenerate with them. Those within 0.3 eV can differ, since a flatter band nearby can outweigh that state.", "The empty d shell of Ca is projected on for the shares, and not for the counts.", "The d shell of Ca is wide enough to take in part of the neighbours' states, so its weight in the filled states can be too high.", "The remaining notes are on the crystal's structure and ground state.", "A crystal with this formula and space group has been made, but this one began from another, predicted structure, and needn't have the same arrangement of atoms.", "The gap in r²SCAN is typically 20 to 30% too narrow, by our tests."], "caution": "Some of these results are doubtful; see the notes after them.", "structure": {"cell": {"a": 6.835, "b": 6.846, "c": 9.399, "alpha": 84.84, "beta": 70.65, "gamma": 77.32}, "sites": [["Ca", "2i", 0.0652, 0.4325, 0.1678], ["Ca", "2i", 0.2436, 0.2746, 0.4924], ["Ca", "2i", 0.2821, 0.8932, 0.8681], ["Ge", "2i", 0.1505, 0.9091, 0.2162], ["Ge", "2i", 0.2781, 0.7748, 0.4965], ["Ge", "2i", 0.4786, 0.4427, 0.8093], ["O", "2i", 0.0288, 0.2451, 0.7408], ["O", "2i", 0.0905, 0.1015, 0.0964], ["O", "2i", 0.0947, 0.6247, 0.5651], ["O", "2i", 0.1984, 0.9793, 0.3776], ["O", "2i", 0.2246, 0.5455, 0.9171], ["O", "2i", 0.3617, 0.8837, 0.6165], ["O", "2i", 0.3737, 0.3717, 0.2286], ["O", "2i", 0.4096, 0.7788, 0.104], ["O", "2i", 0.4803, 0.358, 0.634]], "relaxed_in": "r²SCAN", "starting_structure": "a calculated one from the Alexandria database"}, "values": {"filled_shells": {"Ge 4s": {"electrons_per_atom": 0.6, "centre_eV": -6.78, "lower_mark_eV": -9.8, "upper_mark_eV": -4.6}, "Ge 4p": {"electrons_per_atom": 1.0, "centre_eV": -3.64, "lower_mark_eV": -5.6, "upper_mark_eV": -1.8}, "O 2p": {"electrons_per_atom": 5.1, "centre_eV": -1.87, "lower_mark_eV": -5.0, "upper_mark_eV": -0.4}}, "shares_within_0.3_eV_of_the_valence_band_top_percent": {"O 2p": 95, "Ca 3d": 2, "Ge 4p": 1, "the rest": 2}, "shares_within_0.3_eV_of_the_conduction_band_bottom_percent": {"Ge 4s": 19, "O 2p": 15, "Ge 4p": 2, "Ca 3d": 1, "the rest": 62}, "shares_of_the_highest_filled_state_percent": {"O 2p": 96, "Ca 3d": 3, "the rest": 2}, "shares_of_the_lowest_empty_state_percent": {"Ge 4s": 18, "O 2p": 12, "Ge 4p": 1, "Ca 3d": 1, "the rest": 67}}, "ground_state": {"method": "r²SCAN", "program": "our DFT code", "energy_above_hull_meV_per_atom": 21, "magnetic_order": "none"}, "notes_on_the_results": {"notes": ["The rest of the states lies in shells that aren't named, such as most elements' outer s, or in no orbital, as between the atoms. At the conduction-band bottom it is so large that the named shells are a poor description. Most metals' empty p shells aren't projected on, so their neighbours' counts and shares take in part of that weight.", "The remaining notes are on the crystal's structure and ground state.", "The crystal lies 21 meV per atom above another structure of this formula, one from the Materials Project in space group I4_1/a."]}, "run_times": {"this_property": ["Our DFT code, r²SCAN single point with density of states, 2 runs (30 atoms, 48 k-points, 567-point k-mesh for the density of states): 96 s to 1.9 min each on 16 vCPUs (AMD EPYC).", "Of these, the runs added for the analysis of the shells (methods run: r²SCAN) used 26 vCPU-minutes.", "Of these, the runs added for the analysis of the band edges (methods run: r²SCAN) used 30 vCPU-minutes.", "A calculation may also rest on runs that weren't added for it."]}}